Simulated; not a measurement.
{"formula": "Sc6FeSn2", "space_group": "P-62m", "property": "orbital make-up of the electronic states", "method": {"name": "r²SCAN, with Löwdin's projections of the states", "program": "our DFT code", "known_error": "In our tests on 61 crystals, our DFT code and VASP agreed within 0.05 eV on a centre and 1 point on a share nine times in ten, but another choice of orbitals often changes a share by 10 to 60% of itself, and typically moves a centre by 0.1 eV, or by 0.3 for an early metal's d and 0.7 for a metal's p."}, "notes": ["Our DFT code projects the states on free atoms' orbitals, made orthogonal by Löwdin's method, and our own script averages over energy, so counts and shares are approximate.", "A shell's centre is the mean energy of the middle 80% of its filled states, over all its element's atoms, and its marks are the means around their 10% and 90% points. Its count includes its share of the bonds, so a formally empty shell has one too.", "Energies are from the Fermi level, and states are counted down to −12 eV, or −17 for Sc 3d, Sn 5s and Sn 5p. A shell may have gaps between its marks, so its centre is a mean and needn't be a level. Weight in a distant band can pull a mark far out, and the centre too.", "Densities of states are of both spins, and are converged to about 5%, except beside narrow peaks and in dips. Those at the Fermi level are averaged over about 0.1 eV, so beside a steep edge they take in its tail.", "The rest of the states lies in shells that aren't named, such as most elements' outer s, or in no orbital, as between the atoms. Most metals' empty p shells aren't projected on, so their neighbours' counts and shares take in part of that weight.", "The d shell of Sc is wide enough to take in part of the neighbours' states, so its weight in the filled states and at the Fermi level can be too high.", "These states are calculated without spin–orbit coupling, which would split Sn 5p.", "The remaining notes are on the crystal's structure and ground state.", "r²SCAN puts the magnetic metals Cr, Fe and Co too low in energy beside many of their compounds, so one that has been made can seem unstable, most of all where that element is among its competing phases.", "r²SCAN can give a metal moments that are too large, or that the real one lacks, and can choose the wrong order."], "structure": {"cell": {"a": 7.663, "c": 3.986}, "sites": [["Sc", "3f", 0.4015, 0, 0], ["Sc", "3g", 0.7638, 0, 0.5], ["Fe", "1a", 0, 0, 0], ["Sn", "2d", "1/3", "2/3", 0.5]], "relaxed_in": "r²SCAN", "starting_structure": "a calculated one from the Alexandria database"}, "values": {"filled_shells": {"Sc 3d": {"electrons_per_atom": 1.8, "centre_eV": -1.34, "lower_mark_eV": -3.6, "upper_mark_eV": -0.3}, "Fe 3d": {"electrons_per_atom": 6.7, "centre_eV": -2.53, "lower_mark_eV": -3.2, "upper_mark_eV": -0.8}, "Sn 5s": {"electrons_per_atom": 1.4, "centre_eV": -7.63, "lower_mark_eV": -8.4, "upper_mark_eV": -5.1}, "Sn 5p": {"electrons_per_atom": 3.5, "centre_eV": -2.23, "lower_mark_eV": -3.8, "upper_mark_eV": -0.7}}, "states_at_the_fermi_level_per_eV_per_atom": 0.28, "mean_states_per_eV_per_atom_in_ranges_from_the_fermi_level": {"−1.5 to 0 eV": 0.93, "−0.3 to 0 eV": 0.55, "0 to 0.3 eV": 0.39, "0 to 1.5 eV": 1.02}, "shares_at_the_fermi_level_percent": {"Sc 3d": 69, "Sn 5p": 13, "Fe 3d": 7, "the rest": 11}, "states_at_the_fermi_level_per_eV_per_atom_of_its_element": {"Sc 3d": 0.29, "Fe 3d": 0.17, "Sn 5s": 0.003, "Sn 5p": 0.16}}, "ground_state": {"method": "r²SCAN", "program": "our DFT code", "energy_above_hull_meV_per_atom": 34, "magnetic_order": "ferrimagnetic"}, "notes_on_the_results": {"notes": ["Within 1.5 eV of the Fermi level the density of states, per eV and atom and averaged over about 0.1 eV, is highest (1.78) at +0.80 eV. It stays above half of that from +0.33 to +1.13 eV. Within 1.5 eV of the Fermi level it is lowest (0.27) at +0.05 eV."]}, "run_times": {"this_property": ["Our DFT code, r²SCAN single point with density of states (9 atoms, 324 k-points, 1,700-point k-mesh for the density of states, spin-polarised): 67 s on 16 vCPUs (AMD EPYC)."]}}